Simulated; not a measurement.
{"formula": "HfZrNbAu", "space_group": "P4mm", "property": "optical response and colour of a metal", "method": {"name": "r²SCAN", "program": "dft", "known_error": "In our tests on 21 metals, its reflectance near 633 nm missed the measured one by 4 percentage points in the median, but by 19 to 28 in copper, TiN and AuAl₂, and in an earlier test by 38 in VN."}, "notes": ["The spectrum is that of independent particles, without local fields or spin–orbit coupling. The free electrons' damping isn't calculated, but taken as 0.1 eV. The transitions between bands are smeared by 0.1 eV, and their lifetimes, which would smooth peaks and dips, are left out.", "A reflectance is a flat surface's at normal incidence, and the colour is that of its mirror reflection in daylight. They and ε are means over polarisations. The film is free-standing and has that mean ε, and the sunlight is AM1.5G. The sphere is far smaller than the wavelength, and a value for a range is a mean over photon energy.", "r²SCAN puts the filled d bands of Au too high, so any transitions from them begin too low, in a true metal by some tenths of an eV.", "The lowest plasmon is taken as the first energy at which ε₁ rises through zero with an ε₂ under 2, or under 5 if that zero is sharp. The strongest peak of energy loss can lie far higher. Over 8 eV ε₁ often grazes zero, so the plasmon can be many eV wide, and another zero could have counted. Its energy hasn't been tested against measurement."], "structure": {"cell": {"a": 3.429, "c": 6.712}, "sites": [["Hf", "1a", 0, 0, 0], ["Zr", "1a", 0, 0, 0.4883], ["Nb", "1b", 0.5, 0.5, 0.2426], ["Au", "1b", 0.5, 0.5, 0.7484]], "relaxed_in": "r²SCAN", "starting_structure": "a calculated one from the Alexandria database"}, "values": {"unscreened_plasma_energy_of_free_electrons_eV": 5.24, "least_unscreened_plasma_energy_over_polarisations_eV": 4.57, "polarisation_of_plasmon_and_onset": "across c", "lowest_plasmon_eV": 13.99, "interband_onset_eV": null, "reflectance_percent": {"450 nm": 49, "550 nm": 55, "633 nm": 59, "650 nm": 60}, "permittivity_at_633_nm": {"ε1": -5.2, "ε2": 19}, "interband_ε2": {"0.5 eV": 63, "0.75 eV": 53, "1 eV": 43, "1.25 eV": 29, "1.5 eV": 21, "2 eV": 18, "3 eV": 13, "5 eV": 11}, "plasmonic_quality_−ε1/ε2_at_633_nm": 0.27, "colour_CIELAB": {"L*": 79, "a*": 1, "b*": 5, "C*": 5}, "sunlight_absorbed_by_an_opaque_piece_percent": 38, "daylight_through_a_10_nm_film_percent": 26, "width_of_hyperbolic_range_eV": 0.0, "absorption_of_a_small_sphere_in_water_um2_per_um3": {"400 to 700 nm": 17, "700 to 1350 nm": 5.0}, "mean_interband_ε2_from_800_to_2500_nm": 40}, "ground_state": {"method": "r²SCAN", "program": "dft", "energy_above_hull_meV_per_atom": 54, "magnetic_order": "none"}, "notes_on_the_results": {"notes": ["The free electrons' plasma energy is 5.24 eV (5.5 across c and 4.6 along c). The plasmon is given for light polarised across c, where the crystal conducts best. That polarisation's ε₁ first rises through zero at 3.23 eV, but with an ε₂ of 12 that is too damped to count as a plasmon. The lowest zero that is sharp, or has little loss, is the plasmon at 13.99 eV.", "For light polarised across c, the ε₂ of the transitions between bands is already over 1 at 0.3 eV, the lowest energy that is looked at, so no onset is given. A clear window, in which it stays under 1 just above the plasmon, is looked for only where the plasmon lies under 5 eV.", "At 633 nm, depending on the polarisation, it reflects 61% across c and 55% along c, a contrast of 6 points.", "The absorption of a small sphere of it in water has no strong, clear peak between 0.5 and 5 eV, but rises to 49 μm² per μm³ by 5 eV. The sphere's plasmon needs ε₁ near −3.5 and a small ε₂.", "From 2.50 eV to 3.23 eV, ε₁ is negative for one polarisation and positive for another, and that is the widest of several such stretches. But to count as hyperbolic it has to be larger in size than ε₂ in both, and no such range is 0.05 eV wide. Within that stretch it comes nearest at 2.72 eV, where ε is −2.6 + 13i across c and 1.8 + 15i along c."]}, "run_times": {"this_property": ["r²SCAN single point with independent-particle optics (4 atoms, 810 k-points, 405-point k-mesh for the optics, 76 bands, k·p interpolation between the k-points): 28 s on 4 vCPUs (AMD EPYC)."]}}